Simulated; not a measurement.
{"formula": "CsI", "space_group": "Pm-3m", "property": "sound speeds, the Debye temperature, and rough estimates of the thermal conductivity", "method": {"name": "Christoffel's equation for sound, starting from the crystal as relaxed in BEEF-vdW", "program": "VASP 6.6.1", "run_in": "BEEF-vdW", "by_quantity": ["Debye temperature, longitudinal speed of sound, transverse speed of sound: BEEF-vdW, from the elastic constants"], "in_general": "The elastic constants, from strained cells in the ground state's own method, give the speeds and the Debye temperature. Cahill's model gives the conductivity of a glass, and Slack's formula a rough one for the crystal, with no scattering calculated and the anharmonicity guessed from Poisson's ratio. In our test on 51 measured crystals, with r²SCAN's elastic constants, Slack's was typically off by a factor of 2.6, either way. The ground state's own program gives the stresses. Our own scripts fit the elastic constants to them, and apply the published formulas."}, "structure": {"cell": {"a": 4.731}, "sites": [["Cs", "1a", 0, 0, 0], ["I", "1b", 0.5, 0.5, 0.5]], "relaxed_in": "BEEF-vdW", "starting_structure": "a measured one from the Crystallography Open Database"}, "values": {"longitudinal_sound_speed_of_a_polycrystal_in_km/s": 2.0, "shear_sound_speed_of_a_polycrystal_in_km/s": 1.16, "Debye_mean_of_the_sound_speeds_in_km/s": 1.27, "highest_sound_speed_in_any_direction_in_km/s": 2.2, "lowest_sound_speed_in_any_direction_in_km/s": 1.01, "acoustic_impedance_of_a_polycrystal_in_MRayl": 8.1, "Debye_temperature_from_the_elastic_constants_in_K": 101, "least_lattice_thermal_conductivity_at_300_K_by_Cahill's_model_in_W/(m_K)": 0.17, "lattice_thermal_conductivity_at_300_K_by_Slack's_formula_in_W/(m_K)": 1.5}, "notes_on_the_results": {"notes": ["Sound, from the elastic constants by VASP's BEEF-vdW: in a polycrystal 2.00 km/s lengthwise and 1.16 in shear, from a bulk modulus of 9.0 GPa, a shear modulus of 5.5 GPa and a density of 4.08 g/cm³. Its acoustic impedance is 8.1 MRayl.", "The three waves' speeds in km/s are 2.20, 1.01 and 1.01 along a. Over all directions they range from 1.01 to 2.20.", "Debye temperature: 101 K, from a mean speed of 1.27 km/s, which is over the single crystal's directions and weights the slowest waves most.", "Cahill's model gives 0.17 W/(m K) at 300 K for the conductivity that its lattice would have as a glass, which is roughly the least that it could have.", "Slack's formula gives 1.5 W/(m K) at 300 K, for 2 atoms in the primitive cell and a Grüneisen parameter of 1.49, which is only guessed from Poisson's ratio, 0.25. No scattering of phonons was calculated."]}, "run_times": {"this_calculation": ["The learned potential PET-OMat, finite-difference Hessian to precondition DFT's relaxation, 2 runs (2 atoms): 1 s each on 4 vCPUs (AMD EPYC).", "VASP, BEEF-vdW relaxation in a fixed cell for the elastic constants, 2 runs (2 atoms, 256 k-points, 1 step): 24 to 34 s each on 16 vCPUs (AMD EPYC).", "Together these used 16 vCPU-minutes."]}}